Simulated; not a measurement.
{"formula": "TiMnB4", "space_group": "P6/mmm", "property": "electric field gradients and quadrupole couplings", "method": {"name": "r²SCAN", "program": "dft", "known_error": "In our tests on 74 crystals, none a known magnet or with a U, 83 quadrupole couplings lay typically 10% from the measured ones, but small ones can be far off, and in four salts with nearly degenerate d orbitals Fe's Mössbauer splittings were mostly 1.6 to 3 times too large."}, "notes": ["The gradients are for atoms at rest. Vzz is the tensor's principal value of largest size. A coupling is the size of eQVzz/h, for the isotope's tabulated quadrupole moment Q (Stone, IAEA, INDC(NDS)-0833, 2021).", "The gradients are those of the magnetic state, whose order, uneven filling of the orbitals or slight distortion can give a site a gradient or an asymmetry that the structure's symmetry forbids. Where it makes a site's atoms differ, the largest is given. An NQR line leaves out the hyperfine field of that order, which would split it.", "The remaining notes are on the crystal's structure and ground state.", "r²SCAN can give a metal moments that are too large, or that the real one lacks, and can choose the wrong order."], "caution": "Some of these results are doubtful; see the notes after them.", "values": {"sites": {"Ti": {"Vzz_1e21_V_per_m2": 2.41, "asymmetry": 0.0, "isotope": "49Ti", "quadrupole_coupling_size_MHz": 14.4, "highest_NQR_line_MHz": 3.09}, "Mn": {"Vzz_1e21_V_per_m2": 2.14, "asymmetry": 0.0, "isotope": "55Mn", "quadrupole_coupling_size_MHz": 17.0, "highest_NQR_line_MHz": 5.11}, "B": {"Vzz_1e21_V_per_m2": 0.71, "asymmetry": 0.0, "Vzz_axis": "along c", "isotope": "11B", "quadrupole_coupling_size_MHz": 0.694, "highest_NQR_line_MHz": 0.347}}}, "structure": {"cell": {"a": 3.015, "c": 6.215}, "sites": [["Ti", "1a", 0, 0, 0], ["Mn", "1b", 0, 0, 0.5], ["B", "4h", "1/3", "2/3", 0.2557]], "relaxed_in": "r²SCAN", "starting_structure": "a calculated one from the Open Quantum Materials Database"}, "ground_state": {"method": "r²SCAN", "program": "dft", "energy_above_hull_meV_per_atom": 2, "magnetic_order": "antiferromagnetic"}, "notes_on_the_results": {"notes": ["By Löwdin's projections, B's p orbital along the axis of Vzz holds 0.90 electrons, and the two across it 0.90 each on average. These counts move charge from anions to cations, so they compare only between sites with like neighbours, and to about 0.03 electron. In our tests an imbalance of under 0.2 electron followed the gradient poorly.", "At Ti and Mn, a coarser mesh of k-points may change the gradient by up to a quarter, or by 0.04 × 10²¹ V/m² where it is small."]}, "run_times": {"this_property": ["r²SCAN single point with electric field gradients (12 atoms, 2,205 k-points, spin-polarised): 13 s on 16 vCPUs (AMD EPYC).", "r²SCAN single point with electric field gradients (12 atoms, 1,024 k-points, spin-polarised): 21 s on 4 vCPUs (AMD EPYC).", "r²SCAN single point (12 atoms, 1,024 k-points, spin-polarised): 26 s on 4 vCPUs (AMD EPYC).", "Together these used 6.6 vCPU-minutes."]}}